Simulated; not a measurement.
{"formula": "In3AlN4", "space_group": "Cm", "property": "core-level shift in X-ray photoemission", "of": {"line": "In 3d", "reference": "indium, in space group 139"}, "method": {"name": "r²SCAN without spin–orbit coupling, with a core electron taken out of one atom in a supercell of 64 atoms, and the valence electrons relaxed (ΔSCF). Our own script subtracts the reference crystal's result", "program": "VASP 6.6.1, with our DFT code and pydefect 0.10.1 for a charged supercell's images", "known_error": "In our tests on 31 lines of mostly covalent crystals with a gap and no oxygen or halogen, it missed the measured shifts by 0.3 eV on average, usually too high, and by about 0.9 in diamond, AlN and ZnS, while in ionic oxides most shifts were about 1 eV too high."}, "notes": ["The hole leaves the supercell charged. The screening part includes a correction of +0.31 eV for its periodic images, with the electrons' permittivity of 6.6 to 6.9 that our DFT code gives in r²SCAN.", "Counted from the valence band's top, as the known error's measurements of such crystals are too, a shift tells as much of that top as of the atom's charge. Counted from the Fermi level, as most spectra are, the line would lie higher by up to that top's real distance from the conduction band. The top is r²SCAN's, whose error differs between kinds of state, so a small shift between two crystals with unlike tops may be the functional's.", "The sites of In are numbered as the structure lists them, and a value without a site is the mean over its atoms.", "A positive shift is a higher binding energy than the reference's. The initial-state part is from the level's depth in the ground state, and the screening part is positive where the hole is screened less well than in the reference. Satellites, vibrations and surfaces are left out.", "The level's depth is from the crystal's own cell, and the screening part from two runs of the supercell with the same settings, with the hole and without. There the hole's atom is a species of its own, and the others may have softer PAW files.", "The reference was calculated at its measured structure."], "structure": {"cell": {"a": 12.596, "b": 3.421, "c": 5.952, "beta": 117.86}, "sites": [["In", "2a", 0, 0, 0], ["In", "2a", 0.2424, 0, 0.9055], ["In", "2a", 0.4867, 0, 0.4897], ["Al", "2a", 0.7442, 0, 0.4169], ["N", "2a", 0.1964, 0, 0.2227], ["N", "2a", 0.4326, 0, 0.0973], ["N", "2a", 0.6818, 0, 0.6555], ["N", "2a", 0.9157, 0, 0.5901]], "relaxed_in": "r²SCAN", "starting_structure": "an ordered model of a disordered alloy, made by putting other elements into a structure from the Materials Project or the Crystallography Open Database and relaxing it with the learned potential PET-OMat"}, "values": {"binding_energy_from_the_valence_band_top_eV": 442.99, "binding_energy_shift_eV": -0.91, "initial_state_part_eV": -2.05, "screening_part_eV": 1.13, "binding_energy_from_the_valence_band_top_by_site_eV": {"In1": 442.95, "In2": 443.09, "In3": 442.92}, "binding_energy_shift_by_site_eV": {"In1": -0.95, "In2": -0.81, "In3": -0.98}, "initial_state_part_by_site_eV": {"In1": -2.08, "In2": -1.94, "In3": -2.12}, "screening_part_by_site_eV": {"In1": 1.12, "In2": 1.13, "In3": 1.14}, "counted_from": "the valence band's top", "reference_counted_from": "the Fermi level"}, "ground_state": {"method": "r²SCAN", "program": "our DFT code", "energy_above_hull_meV_per_atom": 69, "magnetic_order": "none"}, "notes_on_the_results": {"notes": ["The remaining notes are on the crystal's structure and ground state.", "At its size, the gap in r²SCAN is typically 20 to 40% too narrow, by our tests, and can be under half the real one."]}, "run_times": {"this_property": ["Our DFT code, r²SCAN DFPT permittivity and Born charges with their ground state (8 atoms, 288 k-points, further k-points of its own for the field's response): 25 s on 16 vCPUs (AMD EPYC).", "pydefect, image-charge correction: 2 s on 4 vCPUs (AMD EPYC).", "Its runs, timed or not, include those on its reference."]}}